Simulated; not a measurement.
{"formula": "K2PtNpO6", "space_group": "I4/mmm", "property": "optical response and colour of a metal", "method": {"name": "r²SCAN", "program": "dft", "known_error": "In our tests on 21 metals, its reflectance near 633 nm missed the measured one by 4 percentage points in the median, but by 19 to 28 in copper, TiN and AuAl₂, and in an earlier test by 38 in VN."}, "notes": ["The spectrum is that of independent particles, without local fields or spin–orbit coupling. The free electrons' damping isn't calculated, but taken as 0.1 eV. The transitions between bands are smeared by 0.1 eV, and their lifetimes, which would smooth peaks and dips, are left out.", "A reflectance is a flat surface's at normal incidence, and the colour is that of its mirror reflection in daylight. They and ε are means over polarisations. The film is free-standing and has that mean ε, and the sunlight is AM1.5G. The sphere is far smaller than the wavelength, and a value for a range is a mean over photon energy. The dip is the lowest clear local minimum from 390 to 750 nm, and its place is only rough.", "These are the figures of the magnetic order that is given, and can change much with that order. The plasma energy and colour can be far off if the moments are false. Correlation, which makes the electrons of a narrow f band heavier, is left out, so the real plasma energies are probably lower. r²SCAN misplaces the f levels of Np, so the transitions from or to them are unreliable.", "The lowest plasmon is taken as the first energy at which ε₁ rises through zero with an ε₂ under 2, or under 5 if that zero is sharp. The strongest peak of energy loss can lie far higher. Over 8 eV ε₁ often grazes zero, so the plasmon can be many eV wide, and another zero could have counted. Its energy hasn't been tested against measurement.", "The remaining notes are on the crystal's structure and ground state.", "A partly filled 5f shell has several states in r²SCAN, and a calculation can end in one that is up to 0.1 eV per atom above the lowest, with another gap and another ranking of the magnetic orders.", "The ground state's moments on neptunium are the spins alone, without the orbital moments that spin–orbit coupling brings. The real moments on neptunium, and their order, may be quite different, or they may vanish.", "r²SCAN puts the filled 5f levels of neptunium too high and the empty ones too low, which can close a gap, and then makes its magnetic order unreliable.", "Without a U, r²SCAN can turn an insulating oxide or halide with moments into a metal.", "The magnetic orders were compared without spin–orbit coupling, which is strong on Pt, and can change which is lowest.", "r²SCAN can give a metal moments that are too large, or that the real one lacks, and can choose the wrong order."], "values": {"unscreened_plasma_energy_of_free_electrons_eV": 1.32, "least_unscreened_plasma_energy_over_polarisations_eV": 0.25, "polarisation_of_plasmon_and_onset": "across c", "lowest_plasmon_eV": 23.45, "interband_onset_eV": null, "reflectance_percent": {"450 nm": 21, "550 nm": 28, "633 nm": 25, "650 nm": 23}, "permittivity_at_633_nm": {"ε1": 5.4, "ε2": 5.3}, "dip_in_reflectance": {"wavelength_nm": 690, "reflectance_percent": 19}, "interband_ε2": {"0.5 eV": 24, "0.75 eV": 8.5, "1 eV": 2.7, "1.25 eV": 1.9, "1.5 eV": 3.3, "2 eV": 6.2, "3 eV": 1.9, "5 eV": 2.4}, "colour_CIELAB": {"L*": 60, "a*": -4, "b*": 13, "C*": 13}, "sunlight_absorbed_by_an_opaque_piece_percent": 74, "daylight_through_a_10_nm_film_percent": 62, "width_of_hyperbolic_range_eV": 0.16, "absorption_of_a_small_sphere_in_water_um2_per_um3": {"400 to 700 nm": 19, "700 to 1350 nm": 9.5}, "mean_interband_ε2_from_800_to_2500_nm": 6.3}, "structure": {"cell": {"a": 5.713, "c": 9.814}, "sites": [["K", "4d", 0, 0.5, 0.25], ["Pt", "2a", 0, 0, 0], ["Np", "2b", 0, 0, 0.5], ["O", "4e", 0, 0, 0.3116], ["O", "8h", 0.2374, 0.2374, 0]], "relaxed_in": "r²SCAN", "starting_structure": "a calculated one from the Alexandria database"}, "ground_state": {"method": "r²SCAN", "program": "dft", "energy_above_hull_meV_per_atom": 115, "magnetic_order": "ferrimagnetic"}, "notes_on_the_results": {"notes": ["The DFT code chose how many empty bands to sum for the spectrum, and its ε₁ includes the higher ones' part at each photon energy. The spectrum's run starts from the saved density of an earlier SCF, which was checked to have the ground state's energy and moments. That SCF may have taken several tries, with other starts or solvers. Those count in the run's time, but not in its input, iterations or warnings.", "The free electrons' plasma energy is 1.32 eV (1.6 across c and 0.3 along c). The plasmon is given for light polarised across c, where the crystal conducts best. That polarisation's ε₁ first rises through zero at 1.16 eV, but with an ε₂ of 3.2 that is too damped to count as a plasmon. With such a loss a zero counts only if its width is under a fifth of its energy, and this one's width is 0.35 eV. The lowest zero that is sharp, or has little loss, is the plasmon at 23.45 eV.", "Up to 8 eV, the mean ε₂ of the transitions between bands has local peaks of 7.0 at 2.1 eV and 4.9 at 6.2 eV. For light polarised across c, the ε₂ of the transitions between bands is already over 1 at 0.3 eV, the lowest energy that is looked at, so no onset is given. A clear window, in which it stays under 1 just above the plasmon, is looked for only where the plasmon lies under 5 eV.", "At 633 nm, by axis, ε is 6.1 + 7.9i across c and 4.1 + 0.24i along c. Depending on the polarisation, it reflects 32% across c and 11% along c, a contrast of 20 points by the unrounded values.", "Between 0.5 and 5 eV, a small sphere of it in water absorbs with its most prominent peak at 2.69 eV, where its cross-section for each volume is 30 μm² per μm³ and ε is −0.34 + 3.6i for the polarisation that absorbs most. The sphere's plasmon needs ε₁ near −3.5 and a small ε₂.", "From 0.79 eV to 0.95 eV the crystal is hyperbolic: ε₁ is negative for one polarisation and positive for another, and in both larger in size than ε₂. The loss matters least at 0.88 eV, where ε is −7.8 + 6.4i across c and 4.3 + 0.06i along c. Its lower end is set by the negative ε₁, and just beyond it ε is −11 + 11i across c. Its upper end is set by the negative ε₁, and just beyond it ε is −4.4 + 4.6i across c.", "The remaining notes are on the crystal's structure and ground state.", "Spin–orbit coupling takes the ground state's largest spin moment from 0.48 to 0.32 μB."]}, "run_times": {"this_property": ["r²SCAN single point with independent-particle optics (10 atoms, 600 k-points, k·p interpolation between the k-points, spin-polarised): 16 min on 16 vCPUs (Intel Xeon)."]}}